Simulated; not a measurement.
{"formula": "Fe2RhPt6", "space_group": "C2/m", "property": "Bader charges", "method": {"name": "r²SCAN, with Bader's analysis of the density", "program": "our DFT code", "known_error": "In our tests on over 100 crystals, our DFT code's and VASP's mean charges of an element differed by 0.01 e in the median, and by about 0.3 e at most, in perchlorates, where our DFT code's match a calculation with all the electrons."}, "notes": ["Sites are numbered by element in the order of the structure's list, and are given only where an element's atoms differ by 0.05 e or more.", "A Bader charge is not an oxidation state: in a salt it's usually smaller, and in an alloy it also counts how the atoms share the space.", "Our own script averages the atoms' charges, and gives any maximum of the density on a bond between two like atoms of a non-metal or metalloid to those atoms.", "Electrons between the atoms, as in an electride, count as an atom's unless the density has a maximum there.", "The values leave out spin–orbit coupling.", "The remaining notes are on the crystal's structure and ground state.", "r²SCAN puts the magnetic metals Cr, Fe and Co too low in energy beside many of their compounds, so one that has been made can seem unstable, most of all where that element is among its competing phases.", "r²SCAN can give a metal moments that are too large, or that the real one lacks, and can choose the wrong order."], "structure": {"cell": {"a": 8.729, "b": 3.884, "c": 8.224, "beta": 109.68}, "sites": [["Fe", "4i", 0.3375, 0, 0.4395], ["Rh", "2a", 0, 0, 0], ["Pt", "4i", 0.013, 0, 0.3427], ["Pt", "4i", 0.322, 0, 0.7614], ["Pt", "4i", 0.3351, 0, 0.1127]], "relaxed_in": "r²SCAN", "starting_structure": "a calculated one from the Alexandria database"}, "values": {"mean_charges_e": {"Fe": 0.9, "Rh": 0.24, "Pt": -0.34}, "charges_of_unlike_sites_e": {"Pt1": -0.48, "Pt2": -0.35, "Pt3": -0.19}, "mean_basin_volumes_Å3": {"Fe": 9.7, "Rh": 13.7, "Pt": 16.4}}, "ground_state": {"method": "r²SCAN", "program": "our DFT code", "energy_above_hull_meV_per_atom": 64, "magnetic_order": "ferromagnetic"}, "run_times": {"this_property": ["Our DFT code, r²SCAN single point with Bader charges (9 atoms, 960 k-points, spin-polarised): 91 s on 16 vCPUs (Intel Xeon)."]}}